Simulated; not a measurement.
{"material": "P6₃/m Si₃N₄(10-10) on Fm-3m Pt(110)", "what": "A dielectric film's permittivity, and the inverse capacitance of its ideal interface, calculated in r²SCAN+rVV10", "check_against_measurements": "The interface capacitance from this method failed its check against measurements, so it is only an ideal, abrupt interface's and shouldn't be taken for a real device's. On six measured capacitors it did worse than guessing, being about 60 m²/F too low for two of amorphous Al₂O₃, for which sapphire stood in, and from 7 too low to 9 too high for the others. The permittivities were far better than guessing, but also missed the bars that were set beforehand: the static one through a few crystals with soft modes, and the electronic one narrowly.", "cell": {"method": "Both lattices are from r²SCAN+rVV10 in VASP, and the electrode is strained to fit the film. This is the pair's smallest fit, whose faces needn't be those that would grow. The learned potential PET-MAD, with D3's dispersion, relaxed 32 placings and chose the endings and how the two lie. r²SCAN+rVV10 in our DFT code then relaxed the stack to 0.01 eV/Å, within any symmetry that it nearly had, and with the electrode's last 3 Å held where that potential left it. The DFT runs have no spin. It wasn't searched for unstable modes, and nothing tests whether the two would react.", "film": {"bulk_lattice_lengths_A": [7.597, 7.597, 2.903], "atoms": 56, "thickness_between_outer_atoms_A": 24.6, "plane_at_the_interface_before_relaxing": "1 N and 1 Si"}, "electrode": {"bulk_lattice_lengths_A": [3.935, 3.935, 3.935], "atoms": 14, "thickness_between_outer_atoms_A": 8.3, "plane_at_the_interface_before_relaxing": "2 Pt", "strain_in_the_plane": "+4.3% and −3.5%"}, "shortest_distance_across": "2.04 Å, from the electrode's Pt to the film's N"}, "with_frozen_ions": {"method": "r²SCAN+rVV10, with electrons and then holes drawn in by a charged sheet over the film. The ions are frozen.", "program": "our DFT code", "no_value": "The gate changed the filling of the film's own levels by more than our limit, which is 2% of the added carriers, with both electrons and holes. That says nothing of a real stack's leakage, since this functional's gaps are too narrow and the levels may belong to the film's cut faces."}, "bulk_crystal": {"method": "The dielectric response of the film's bulk crystal in r²SCAN+rVV10, along the film's normal, at 0 K and in a fixed cell", "program": "our DFT code", "known_error": "Against measurements, the electronic value was 5% too high on average (41 crystals). The static one was a median of 5% off (43), but up to 60% too high where a mode is soft, and over three times too high in rutile.", "pressure_at_this_lattice_GPa": 0.1, "static_permittivity": 7.77, "electronic_permittivity": 4.01}, "structure": {"about": "As relaxed above. The first 56 atoms are the film's.", "cell_in_the_plane_A": [[2.903, 0.0], [0.0, 7.597]], "symbols": "Si N N N Si Si N N Si Si N N N Si Si N N N Si Si N N Si Si N N N Si Si N N N Si Si N N Si Si N N N Si Si N N N Si Si N N Si Si N N N Si Pt Pt Pt Pt Pt Pt Pt Pt Pt Pt Pt Pt Pt Pt", "positions_A": "0.73 2.97 40.14; 2.18 7.03 40.51; 2.18 2.29 40.62; 0.73 4.62 39.92; 2.18 5.62 39.70; 2.18 0.79 39.64; 0.73 1.32 38.67; 2.18 5.98 37.99; 0.73 6.05 37.08; 0.73 1.46 36.88; 2.18 2.31 36.44; 0.73 4.67 36.05; 0.73 -0.10 36.14; 2.18 3.85 35.61; 0.73 7.26 34.41; 2.18 3.64 33.90; 2.18 6.44 33.93; 0.73 1.24 33.69; 2.18 2.06 33.22; 2.18 5.04 32.89; 0.73 5.08 31.94; 2.18 2.25 31.51; 0.73 2.28 30.56; 0.73 5.26 30.21; 2.18 6.09 29.76; 0.73 0.88 29.54; 0.73 3.67 29.53; 2.18 0.07 29.04; 0.73 3.45 27.81; 2.18 7.46 27.33; 2.18 2.64 27.32; 0.73 5.04 27.11; 2.18 5.87 26.65; 2.18 1.24 26.29; 0.73 1.27 25.35; 2.18 6.06 24.94; 0.73 6.09 23.98; 0.73 1.45 23.62; 2.18 2.29 23.18; 0.73 4.68 22.98; 0.73 -0.13 22.94; 2.18 3.87 22.48; 0.73 7.25 21.22; 2.18 3.66 20.77; 2.18 6.44 20.74; 0.73 1.24 20.51; 2.18 2.08 20.07; 2.18 5.03 19.72; 0.73 5.05 18.78; 2.18 2.33 18.35; 0.73 2.38 17.39; 0.73 5.24 17.05; 2.18 6.09 16.67; 0.73 0.87 16.53; 0.73 3.70 16.31; 2.18 0.05 16.00; 0.73 3.78 6.00; 2.18 1.88 7.19; 0.73 3.78 8.68; 2.18 1.91 10.04; 0.73 3.81 11.52; 2.18 1.94 12.82; 0.73 3.75 14.27; 0.73 7.58 6.00; 2.18 5.68 7.19; 0.73 7.58 8.68; 2.18 5.65 10.04; 0.73 7.56 11.35; 2.18 5.66 12.89; 0.73 0.04 14.03"}, "run_times": ["structure search with the learned potential PET-MAD and D3 (70 atoms): 185 s on 16 vCPUs (AMD EPYC).", "r²SCAN+rVV10 relaxation of the stack in our DFT code (70 atoms): 248 s on 16 vCPUs (AMD EPYC).", "r²SCAN+rVV10 gating of the stack with frozen ions in our DFT code, 2 runs (70 atoms): 241 to 273 s each on 16 vCPUs (AMD EPYC).", "r²SCAN+rVV10 dielectric response of the bulk crystal in our DFT code (14 atoms): 41 s on 16 vCPUs (AMD EPYC)."]}